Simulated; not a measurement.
{"formula": "Rb4CeDy3S8", "space_group": "R-3m", "property": "relaxed structure and formation energy", "method": {"name": "r²SCAN+rVV10", "program": "our DFT code", "known_error": "On compounds with a large volume per atom in our tests, it missed measured formation enthalpies by 0.06 eV per atom and volumes by 1.7% on average. Its competing phases and elements may have used any of our builds. Put on one zero, their energies agreed within 0.13 meV per atom in nine of ten, but about one magnetic run in fifty ended in another state."}, "notes": ["A learned potential took the relaxation's first steps, and DFT finished it. No distortion of lower symmetry was looked for, except any that an order of spins or orbitals brings, so the crystal may be unstable against one.", "The hull is built from a list of measured and predicted phases of these elements, in the same method. Most of those were relaxed by a learned potential and then loosely by DFT, which in a few left the potential's cell as it was.", "A label such as Rb1 counts that element's sites, in the structure's order.", "The formation energy is relative to bcc Rb, fcc Ce, hcp Dy (taken without spin, though weak 5d moments would lower that metal by about 20 meV per atom in r²SCAN with 4f frozen) and orthorhombic S₈.", "Our list of phases has no other structure of this formula, so none was compared.", "Dy is calculated as trivalent, with its 4f electrons held in the core, so their moment and levels are left out. Its PAW file is pslibrary's, regenerated with an added f projector that was set by agreement with VASP.", "Holding 4f in the core leaves false steps in formation energy from one lanthanide to the next. The energy above the hull mostly cancels these steps. r²SCAN leaves the 4f electron of trivalent Ce at the Fermi level, which can make an insulator a metal. A partly filled 4f shell has several states in r²SCAN, and a calculation can end in one that is up to 0.1 eV per atom above the lowest. A frozen 4f shell overstates the lanthanides' contraction. In our r²SCAN tests against measured cells, insulators' volumes were typically 2% too large with Pr or Nd and 1 to 2% too small with Dy to Tm, against 0.5% too large with Y, La or Lu.", "Beside the open 4f shell of trivalent Ce, Eu or Yb, the gap in r²SCAN+rVV10 usually opens at the 4f levels, and was 4 to 8 times too narrow in our tests on five oxides.", "r²SCAN+rVV10 can choose the wrong magnetic order, or give one to a crystal that really has none.", "The moment on Ce is the spin alone, without the orbital moment, which opposes the spin and is usually larger."], "caution": "Some of these results are doubtful; see the notes after them.", "structure": {"cell": {"a": 8.176, "c": 22.825}, "sites": [["Rb", "3a", 0, 0, 0], ["Rb", "9e", 0.5, 0, 0], ["Ce", "3b", 0, 0, 0.5], ["Dy", "9d", 0.5, 0, 0.5], ["S", "6c", 0, 0, 0.231], ["S", "18h", 0.1621, 0.8379, 0.1015]], "relaxed_in": "r²SCAN+rVV10", "before_relaxation": {"source": "a calculated one from the Alexandria database", "space_group": "R-3m", "cell": {"a": 8.25, "c": 23.046}, "sites": [["Rb", "3a", 0, 0, 0], ["Rb", "9e", 0.5, 0, 0], ["Ce", "3b", 0, 0, 0.5], ["Dy", "9d", 0.5, 0, 0.5], ["S", "6c", 0, 0, 0.2304], ["S", "18h", 0.1629, 0.8371, 0.1023]]}}, "values": {"formation_energy_eV_per_atom": -2.163, "energy_above_hull_meV_per_atom": 6, "band_gap_eV": 0.66, "density_g_per_cm3": 4.62, "volume_Å3_per_atom": 27.53, "magnetic_order_without_the_4f_moments_of_Dy": "ferromagnetic", "kind_of_order_is_decided_in_this_method": false, "net_moment_without_the_4f_moments_of_Dy_μB_per_formula_unit": 1.0, "dimensions_of_bonding": 3, "is_polar": false, "nearest_neighbours_Å": {"Dy–S": 2.76, "Ce–S": 2.85, "Rb–S": 3.26}, "neighbours": {"Rb1": "6 S at 3.26 Å", "Rb2": "6 S (2 at 3.32 and 4 at 3.33 Å) [RbS₆ octahedron, angles 76 to 104°]", "Ce": "6 S at 2.85 Å [CeS₆ octahedron, angles 85 to 95°]", "Dy": "6 S (4 at 2.76 and 2 at 2.78 Å) [DyS₆ octahedron, angles 85 to 95°]", "S1": "3 Dy at 2.78 Å and 3 Rb at 3.32 Å", "S2": "2 Dy at 2.76 Å, 1 Ce at 2.85 Å and 3 Rb (1 at 3.26 and 2 at 3.33 Å)"}, "lowest_mixture_of_other_formulas": [{"formula": "RbDyS2", "space_group": "R-3m", "share_of_atoms": 0.75, "formation_energy_eV_per_atom": -2.182, "structure_is_from": "the Materials Project"}, {"formula": "RbCeS2", "space_group": "R-3m", "share_of_atoms": 0.25, "formation_energy_eV_per_atom": -2.128, "structure_is_from": "the Materials Project"}], "energy_above_that_mixture_meV_per_atom": 6}, "notes_on_the_results": {"notes": ["Another state ties with parallel spins, which are shown by convention.", "Through its 6 S, Ce shares edges with 6 Dy. Through its 6 S, Dy shares edges with 2 Ce and 4 Dy. That count leaves out Rb.", "The magnetic order is undecided, since the lowest states are too close to rank with confidence.", "Whether the band gap is direct is left open, since the calculated cell is nearly 4 copies of a smaller one, whose bands it folds together."]}, "run_times": {"relaxation_and_ground_state": ["The learned potential PET-OMat, first guess at the structure, which DFT may not use (16 atoms): 13 s on 4 vCPUs (AMD EPYC).", "Our DFT code, r²SCAN+rVV10 single point, 2 runs (16 atoms): 14 s (3×3×3 k-mesh, light settings) and 22 s (25 k-points, spin-polarised) on 4 vCPUs (Intel Xeon).", "Our DFT code, r²SCAN+rVV10 single point, 3 runs (32 atoms, 16 k-points, spin-polarised, light settings): 18 to 30 s each on 16 vCPUs (Intel Xeon), summing to 74 s.", "Our DFT code, r²SCAN+rVV10 relaxation (16 atoms, 50 k-points, spin-polarised, 5 steps): 2.1 min on 16 vCPUs (Intel Xeon).", "Our DFT code, r²SCAN+rVV10 single point, 3 runs (spin-polarised): from 43 s (16 atoms, 128 k-points) to 1.7 min (16 atoms, 108 k-points) on 16 vCPUs (Intel Xeon), summing to 3.9 min.", "Our DFT code, r²SCAN+rVV10 single point, 2 runs (16 atoms, spin-polarised, light settings): 54 s (3×3×3 k-mesh) and 60 s (32 k-points) on 4 vCPUs (Intel Xeon).", "Our DFT code, r²SCAN+rVV10 single point with band energies, 2 runs (16 atoms, 128 k-points, spin-polarised): 42 s (bands at 18 k-points) and 56 s (bands at 50 k-points) on 16 vCPUs (Intel Xeon).", "Together these used 2.6 vCPU-hours."]}}